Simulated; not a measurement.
{"formula": "ScIn4", "space_group": "I4/m", "property": "optical response and colour of a metal", "method": {"name": "r²SCAN", "program": "dft", "known_error": "In our tests on 21 metals, its reflectance near 633 nm missed the measured one by 4 percentage points in the median, but by 19 to 28 in copper, TiN and AuAl₂, and in an earlier test by 38 in VN."}, "notes": ["The spectrum is that of independent particles, without local fields or spin–orbit coupling. The free electrons' damping isn't calculated, but taken as 0.1 eV. The transitions between bands are smeared by 0.1 eV, and their lifetimes, which would smooth peaks and dips, are left out.", "A reflectance is a flat surface's at normal incidence, and the colour is that of its mirror reflection in daylight. They and ε are means over polarisations. The film is free-standing and has that mean ε, and the sunlight is AM1.5G. The sphere is far smaller than the wavelength, and a value for a range is a mean over photon energy. The dip is the lowest clear local minimum from 390 to 750 nm, and its place is only rough.", "The lowest plasmon is taken as the first energy at which ε₁ rises through zero with an ε₂ under 2, or under 5 if that zero is sharp. The strongest peak of energy loss can lie far higher. Over 8 eV ε₁ often grazes zero, so the plasmon can be many eV wide, and another zero could have counted. Its energy hasn't been tested against measurement."], "caution": "The crystal's structure or ground state is in some doubt; see the notes after the results.", "values": {"unscreened_plasma_energy_of_free_electrons_eV": 5.73, "least_unscreened_plasma_energy_over_polarisations_eV": 5.39, "polarisation_of_plasmon_and_onset": "none, as they are those of the mean ε", "lowest_plasmon_eV": 11.77, "interband_onset_eV": null, "reflectance_percent": {"450 nm": 72, "550 nm": 70, "633 nm": 68, "650 nm": 68}, "permittivity_at_633_nm": {"ε1": -11, "ε2": 30}, "dip_in_reflectance": {"wavelength_nm": 610, "reflectance_percent": 67}, "interband_ε2": {"0.5 eV": 106, "0.75 eV": 85, "1 eV": 57, "1.25 eV": 44, "1.5 eV": 32, "2 eV": 30, "3 eV": 15, "5 eV": 3.3}, "plasmonic_quality_−ε1/ε2_at_633_nm": 0.37, "colour_CIELAB": {"L*": 87, "a*": -1, "b*": -2, "C*": 2}, "sunlight_absorbed_by_an_opaque_piece_percent": 27, "daylight_through_a_10_nm_film_percent": 13, "width_of_hyperbolic_range_eV": 0.0, "absorption_of_a_small_sphere_in_water_um2_per_um3": {"400 to 700 nm": 9.5, "700 to 1350 nm": 3.1}, "mean_interband_ε2_from_800_to_2500_nm": 62}, "structure": {"cell": {"a": 7.473, "c": 4.276}, "sites": [["Sc", "2a", 0, 0, 0], ["In", "8h", 0.2016, 0.3938, 0]], "relaxed_in": "r²SCAN", "starting_structure": "a calculated one from the Alexandria database"}, "ground_state": {"method": "r²SCAN", "program": "dft", "energy_above_hull_meV_per_atom": 113, "magnetic_order": "none"}, "notes_on_the_results": {"notes": ["The free electrons' plasma energy is 5.73 eV (5.9 across c and 5.4 along c). With the transitions between bands, the lowest plasmon lies at 11.77 eV, where the mean ε₁ rises through zero and ε₂, with the free electrons' part, is 0.14.", "The mean ε₂ of the transitions between bands is already over 1 at 0.3 eV, the lowest energy that is looked at, so no onset is given. A clear window, in which it stays under 1 just above the plasmon, is looked for only where the plasmon lies under 5 eV.", "The absorption of a small sphere of it in water has no strong, clear peak between 0.5 and 5 eV, but rises to 65 μm² per μm³ by 5 eV. The sphere's plasmon needs ε₁ near −3.5 and a small ε₂.", "The remaining notes are on the crystal's structure and ground state.", "The crystal lies 113 meV per atom above another structure of this formula, one from our own calculations in space group Im-3m."]}, "run_times": {"this_property": ["r²SCAN single point with independent-particle optics (5 atoms, 500 k-points, 250-point k-mesh for the optics, 72 bands, k·p interpolation between the k-points): 44 s on 4 vCPUs (Intel Xeon)."]}}